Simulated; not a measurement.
{"formula": "HgCd4F10", "space_group": "R-3m", "property": "refractive index and optical absorption", "method": {"name": "r²SCAN by independent particles, moved to HSE06's gap, without excitons, local fields, phonons or spin–orbit coupling", "program": "dft", "known_error": "In our tests on 54 crystals with direct gaps over 1.2 eV, it missed the refractive index measured below the gap by 3% on average, while Abbe numbers were about a quarter too high, and absorption near the edge was often only half the measured."}, "notes": ["If p, d or f levels of Hg form a band edge, spin–orbit coupling mixes them, which can brighten a weak or forbidden transition, though not one that parity forbids, and can shrink the spread between polarisations.", "The onsets rest on HSE06's gap, which is too narrow in such halides, and leave out excitons, which lower a real edge and so take back part of that error. In our tests on five, that gap lay from 1.5 eV under the measured edge of absorption to 0.3 above it.", "The remaining notes are on the crystal's structure and ground state.", "The gap of a halide in r²SCAN is typically 25 to 35% too narrow, by our tests.", "With spin–orbit coupling a gap in r²SCAN is usually too narrow, so it needn't be nearer the real one than the gap without."], "caution": "Some of these results are doubtful; see the notes after them.", "structure": {"cell": {"a": 3.831, "c": 47.008}, "sites": [["Hg", "3a", 0, 0, 0], ["Cd", "6c", 0, 0, 0.1995], ["Cd", "6c", 0, 0, 0.4014], ["F", "6c", 0, 0, 0.0519], ["F", "6c", 0, 0, 0.1501], ["F", "6c", 0, 0, 0.2489], ["F", "6c", 0, 0, 0.3516], ["F", "6c", 0, 0, 0.4508]], "relaxed_in": "r²SCAN", "starting_structure": "a calculated one from the Alexandria database"}, "values": {"refractive_index_at_long_wavelengths": 1.63, "electronic_permittivity": 2.65, "refractive_index_at_589_nm": 1.65, "refractive_index_at_589_nm_by_polarisation": {"across c": 1.64, "along c": 1.65}, "birefringence_at_long_wavelengths": 0.001, "birefringence_at_589_nm": 0.001, "abbe_number": 51, "onset_of_direct_absorption_at_1_per_μm_eV": 4.88, "onset_above_band_gap_eV": 0.79, "onset_of_direct_absorption_at_10_per_μm_eV": 5.67, "direct_absorption_at_589_nm_per_μm": 0, "efficiency_of_an_ideal_solar_cell_0.5_μm_thick_by_direct_absorption_percent": 0.0}, "ground_state": {"method": "r²SCAN", "program": "dft", "energy_above_hull_meV_per_atom": 2, "magnetic_order": "none"}, "notes_on_the_results": {"notes": ["Every transition is moved up by 1.40 eV, which makes the least direct gap 4.08 eV, as in HSE06. That is also its band gap.", "The transition across r²SCAN's least direct gap, at Γ, is forbidden or nearly so: its Kane energy 2|p|²/m is under 0.01 eV. The first transition at that point whose mean Kane energy is 1 eV or more lies 1.25 eV higher.", "Direct absorption that is under 1 per μm, but can still matter in a thick piece, begins at the least direct gap of 4.08 eV.", "Some polarisation reaches 1 per μm at 4.83 eV, and at 4.97 eV all of them do, a spread of 0.14 eV. By axis, it is first reached at 4.83 eV across c and 4.97 eV along c.", "Up to 11 eV, the mean ε₂, smoothed by 0.1 eV, has a peak of 1.4 at 9.3 eV.", "Spin–orbit coupling, which is left out, narrows the least direct gap by 0.34 eV, and may move the onsets by as much."]}, "run_times": {"this_property": ["HSE06 single point with band energies (15 atoms, 49 k-points, bands at 4 k-points): 39 s on 16 vCPUs (Intel Xeon).", "r²SCAN single point with independent-particle optics (15 atoms, 100 k-points, 129 bands, k·p interpolation between the k-points): 25 s on 4 vCPUs (AMD EPYC).", "r²SCAN single point with independent-particle optics (15 atoms, 100 k-points, 1 k-point for the optics, 24 empty bands): 8 s on 4 vCPUs (AMD EPYC).", "Together these used 13 vCPU-minutes."]}}